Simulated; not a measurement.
{"formula": "Sr3P6O6N8", "space_group": "P-3", "property": "doping limits", "method": {"name": "r²SCAN supercells of the charged native defects, at one k-point, relaxed in VASP, given their energies by single points in our DFT code, corrected for their size, and set against HSE06's band edges", "program": "VASP 6.6.1 for the supercells' structures, with our DFT code for their energies, our DFT code for the band edges and the permittivity, and pydefect 0.10.1 for the correction", "known_error": "Where two crystals' limits differed by 0.75 eV or more, the one with the lower value had reached the higher measured carrier density in 26 of 26 p-type pairs, mostly against three oxides, and 36 of 47 n-type ones, and in wide gaps the limits can be too hopeful by 0.7 eV or more. Those tests had VASP's energies for the supercells, and not our DFT code's. The cells weren't relaxed again in our DFT code, which would usually change the energies only slightly."}, "notes": ["The limits are from vacancies of Sr, P, O and N; interstitial Sr, P, O and N; the antisites O on N, O on Sr, O on P, N on Sr, Sr on O, Sr on N, P on O, P on Sr and N on O. Net charges are in brackets, with any spin. With its electrons paired, each is taken at its usual charges, or, if it has none, at growing charges of both signs, up to one that is too great for it, and beyond 4 only as far as its ions' full charges lead. Unpaired electrons are tried where one of those states has a level for them. A listed state needn't be the defect's stable one anywhere in the gap, and at a high charge may include carriers that the host traps beside it. The supercell has 69 atoms, and its images lie 9.5 Å apart. There, at one mean-value k-point, away from Γ, VASP relaxed 167 defect structures with PBEsol, and then, with r²SCAN, each defect's best at each charge that it held. A relaxation stops, often at its first step in the second functional, once it is predicted to gain under 4 meV more in the first or 8 meV in the second, and that gain is counted. One that runs out of steps may have up to 50 meV left. The size correction (after Kumagai and Oba) uses a static permittivity of 9.9 to 12.9 by axis.", "A limit is the Fermi level at which the first of these native defects costs nothing, and says nothing of whether a dopant dissolves or is shallow.", "The remaining notes are on the crystal's structure and ground state.", "The gap in r²SCAN is typically 20 to 30% too narrow, by our tests."], "caution": "Some of these results are doubtful; see the notes after them.", "values": {"host_band_gap_eV": 6.01, "p_type_limit_above_valence_band_eV": 1.42, "n_type_limit_below_conduction_band_eV": 2.31, "growth_for_these_limits": "the one that needs the least gas"}, "structure": {"cell": {"a": 7.312, "c": 6.031}, "sites": [["Sr", "1a", 0, 0, 0], ["Sr", "2d", "1/3", "2/3", 0.1158], ["P", "6g", 0.176, 0.3982, 0.6104], ["O", "6g", 0.0739, 0.3641, 0.8387], ["N", "2d", "1/3", "2/3", 0.58], ["N", "6g", 0.0275, 0.3302, 0.3942]], "relaxed_in": "r²SCAN", "starting_structure": "a measured one from the Crystallography Open Database"}, "ground_state": {"method": "r²SCAN", "program": "our DFT code", "energy_above_hull_meV_per_atom": 0, "magnetic_order": "none"}, "notes_on_the_results": {"notes": ["Aligned by the mean electrostatic potential, HSE06's valence-band top lies 0.63 eV below r²SCAN's, and its conduction-band bottom 0.24 eV above r²SCAN's, whose gap is 5.14 eV with the supercell's settings. The chemical potentials are bounded by the crystal's competing phases, calculated in our DFT code with r²SCAN at 0 K, and by N₂ and O₂ at 1000 K and 1 bar, with free energies from CODATA and the NIST-JANAF tables. Any lower form of its own formula is ignored.", "The formation energies and limits are from single points in our DFT code with r²SCAN, at the same k-point, on the structures that VASP relaxed in that functional. The elements' energies are our DFT code's too, as the chemical potentials are. The structures, the spins and the orbitals that decide which states count are VASP's. So are r²SCAN's own gap and band edges above.", "p-type limit: 1.42 eV, counted from the valence-band top into the gap. With the Fermi level there, O on N (+) costs nothing. This is with chemical potentials, counted from the elements at 0 K, of −3.70 eV for Sr, 0.00 eV for P, −3.75 eV for O and −0.93 eV for N, in equilibrium with elemental P, solid SrP₂N₄ from the Materials Project and solid Sr₃(PO₄)₂ from the Materials Project. By these energies the crystal can't form from N₂ and O₂ at 1000 K and 1 bar (−1.03 eV for N and −1.10 eV for O), so the growth that needs the least of those gases is taken, whether or not it is the best. For p-type doping it is usually the worst.", "In that growth, with the Fermi level at the valence-band top, the formation energies, in the order in which the donors would pin it, are −1.42 eV for O on N (+), −0.75 eV for the N vacancy (+), −0.83 eV for the O vacancy (2+), −0.17 eV for the O vacancy (+, spin 1/2), −0.01 eV for P on O (3+), −0.01 eV for the N vacancy (3+), 0.03 eV for Sr on O (4+), 0.17 eV for P on O (2+, spin 1/2), 0.43 eV for Sr on N (3+), 0.79 eV for interstitial P (4+, spin 1/2), 0.63 eV for Sr on O (3+, spin 1/2), 0.90 eV for the N vacancy (2+, spin 1/2), an uncertain amount for Sr on N (5+), 1.28 eV for Sr on O (2+), an uncertain amount for Sr on N (4+, spin 1/2), 2.34 eV for interstitial N (2+, spin 1/2), 1.31 eV for P on O (+), 2.76 eV for Sr on N (2+, spin 1/2), 2.58 eV for P on Sr (+), 4.58 eV for interstitial Sr (+, spin 1/2), 4.89 eV for Sr on N (+), 5.31 eV for Sr on O (+, spin 1/2), 13.72 eV for O on P (2+, spin 1/2), 7.35 eV for N on Sr (+) and 14.18 eV for O on P (+). The energy of interstitial N (+) isn't given, since its structure may not be the lowest. The energy of interstitial N (3+) isn't given, since its structure may not be the lowest. The energy of interstitial Sr (2+) isn't given, since its structure may not be the lowest. The energy of interstitial P (5+) isn't given, since its structure may not be the lowest. Where an amount is called uncertain, the potentials at the distant atoms, on which its correction for the supercell's size is aligned, disagree among themselves. Where a defect costs more at a greater charge, by these energies it never takes that charge with the Fermi level in the gap. O on N (+) has 2 P at 1.62 Å, where N had 2 P at 1.60 Å.", "n-type limit: 2.31 eV, counted from the conduction-band bottom into the gap. With the Fermi level there, the Sr vacancy (2−) costs nothing. This is in the same growth.", "In that growth, with the Fermi level at the conduction-band bottom, the formation energies, in the order in which the acceptors would pin it, are −4.63 eV for the Sr vacancy (2−), an uncertain amount for N on Sr (5−), −2.15 eV for N on O (−), an uncertain amount for O on Sr (4−), an uncertain amount for N on Sr (4−, spin 1/2), an uncertain amount for P on O (3−), an uncertain amount for O on Sr (3−, spin 1/2), an uncertain amount for P on O (4−, spin 1/2), −5.56 eV for the P vacancy (5−), −3.12 eV for the N vacancy (3−), −2.06 eV for the N vacancy (2−, spin 1/2), −4.07 eV for the N vacancy (4−, spin 1/2), an uncertain amount for N on Sr (3−), −1.82 eV for interstitial N (2−, spin 1/2), −3.02 eV for the P vacancy (4−, spin 1/2), an uncertain amount for O on P (7−), an uncertain amount for P on O (2−, spin 1/2), −0.47 eV for the N vacancy (−), an uncertain amount for O on P (6−, spin 1/2), −1.05 eV for O on P (5−), −0.15 eV for P on O (−), −0.12 eV for O on P (4−, spin 1/2), an uncertain amount for N on Sr (2−, spin 1/2), 0.58 eV for interstitial O (−, spin 1/2), an uncertain amount for Sr on N (4−, spin 1/2), 1.37 eV for O on Sr (2−), 2.24 eV for O on P (3−), an uncertain amount for Sr on O (3−, spin 1/2), 1.19 eV for the Sr vacancy (−, spin 1/2), an uncertain amount for Sr on N (3−), 3.01 eV for Sr on O (2−), 5.26 eV for O on P (2−, spin 1/2), 6.00 eV for Sr on N (2−, spin 1/2), 4.63 eV for N on Sr (−), 5.38 eV for O on Sr (−, spin 1/2), 5.98 eV for Sr on O (−, spin 1/2), 6.54 eV for Sr on N (−) and 10.08 eV for O on P (−). The energy of interstitial N (−) isn't given, since its structure may not be the lowest. The energy of interstitial O (2−) isn't given, since its structure may not be the lowest. The energy of interstitial N (3−) isn't given, since its structure may not be the lowest. Where an amount is called uncertain, the potentials at the distant atoms, on which its correction for the supercell's size is aligned, disagree among themselves. For a lower form of O on P (7−) and Sr on O (4−) there is only a rough estimate from PBEsol, by which each would pin the Fermi level later. Around the Sr vacancy (2−), its 6 nearest O (at first 2.66 to 2.89 Å away) move about 0.2 Å outwards, and its 5 nearest N (at first 2.80 to 3.23 Å away) move by up to 0.1 Å outwards and 0.2 Å inwards.", "HSE06 often falls short in a gap this wide. DD-RSH-CAM, a hybrid whose exact exchange follows the crystal's screening in r²SCAN, puts the band edges 7.4 eV apart, by our DFT code and without spin–orbit coupling. In oxides that is often 0.5 eV or more too wide. With its edges in place of HSE06's, the same defects would give a p-type limit of 2.30 eV and an n-type limit of 2.80 eV. In our tests on four oxides and nitrides, published n-type limits lay within about 0.2 eV of DD-RSH-CAM's, and three p-type ones between the two hybrids'.", "O on Sr (2+), O on Sr (+), O on P (3+), N on Sr (3+), N on Sr (2+), P on O (5+), P on O (4+), P on Sr (3+) and P on Sr (2+) are left out, since each doesn't hold that charge here, and takes electrons from the valence band or from distant atoms. Whether a defect holds a charge was tested only in PBEsol or r²SCAN, so a state that is left out might be held with the Fermi level between r²SCAN's band edge and HSE06's. One of the runs for O on Sr (4−) gave no usable energy, so a cheaper form may have been missed. A hole or an electron in a wide orbital that is made of a band's own states is taken to move with that band's edge from r²SCAN to HSE06. The formation energies above include that change, which is 0.63 eV for the Sr vacancy (−, spin 1/2)."]}, "run_times": {"this_property": ["Our DFT code, r²SCAN single point (23 atoms, 4×4×4 k-mesh): 12 s on 4 vCPUs (AMD EPYC).", "Our DFT code, HSE06 single point with band energies (23 atoms, 3×3×3 k-mesh, bands at 2 k-points): 49 s on 16 vCPUs (AMD EPYC).", "Our DFT code, r²SCAN single point with band energies (23 atoms, 80 k-points, bands at 4 k-points): 10 s on 4 vCPUs (AMD EPYC).", "Our DFT code, r²SCAN DFPT Γ-point phonons, permittivity and Born charges with their ground state (23 atoms, 4×4×4 k-mesh, further k-points of its own for the field's response): 53 s on 16 vCPUs (AMD EPYC).", "pydefect, finite-size charge corrections, 237 runs: 2 to 4 s each on 4 vCPUs, summing to 9.7 min.", "Our DFT code, r²SCAN DFPT permittivity and Born charges with their ground state (23 atoms, 4×4×4 k-mesh, further k-points of its own for the field's response): 27 s on 16 vCPUs (AMD EPYC).", "Our DFT code, RPA@r²SCAN dielectric matrix at one q-point with its ground state (23 atoms, 3 k-points, 1,165 empty bands, 150 eV screening cutoff): 29 s on 16 vCPUs (AMD EPYC).", "Our DFT code, DD-RSH-CAM single point (23 atoms, 3×3×3 k-mesh): 40 s on 16 vCPUs (AMD EPYC).", "Our DFT code, DD-RSH-CAM's screened stand-in single point with band energies (23 atoms, 3×3×3 k-mesh, bands at 2 k-points): 73 s on 16 vCPUs (AMD EPYC).", "Our DFT code, r²SCAN single point, 71 runs (1 k-point): from 12 s (70 atoms, charged cell) to 51 s (69 atoms, spin-polarised, charged cell) on 4 vCPUs (Intel Xeon), summing to 30 min.", "Its runs, timed or not, include those on the perfect crystal, and any on an element, but not those behind its hull of competing phases."]}}